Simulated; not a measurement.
{"formula": "Y2PdAl", "space_group": "P4/mmm", "property": "electric field gradients and quadrupole couplings", "method": {"name": "r²SCAN", "program": "our DFT code", "known_error": "In our tests on 74 crystals, 83 quadrupole couplings of various elements lay typically 10% from the measured ones, and within 25% four times in five, though small ones can be far off."}, "notes": ["The gradients are for atoms at rest. Vzz is the tensor's principal value of largest size. A coupling is the size of eQVzz/h, for the isotope's tabulated quadrupole moment Q (Stone, IAEA, INDC(NDS)-0833, 2021).", "The gradient at Pd is what is left of large parts that cancel. In our repeats of gradients over 0.3 × 10²¹ V/m² that passed our other checks, our DFT code's and VASP's sizes differed by over a quarter at 3 of 36 sites of Pd and 12 of 55 of Pt."], "caution": "Some of these results are doubtful; see the notes after them.", "values": {"sites": {"Y": {"Vzz_1e21_V_per_m2": 2.07, "asymmetry": 0.54}, "Pd": {"Vzz_1e21_V_per_m2": 3.7, "asymmetry": 0.0, "isotope": "105Pd", "quadrupole_coupling_size_MHz": 59.1, "highest_NQR_line_MHz": 17.7}, "Al": {"Vzz_1e21_V_per_m2": 0.06, "asymmetry": 0.0, "Vzz_axis": "along c", "isotope": "27Al", "quadrupole_coupling_size_MHz": 0.224, "highest_NQR_line_MHz": 0.067}}}, "structure": {"cell": {"a": 5.005, "c": 3.615}, "sites": [["Y", "2e", 0, 0.5, 0.5], ["Pd", "1a", 0, 0, 0], ["Al", "1c", 0.5, 0.5, 0]], "relaxed_in": "r²SCAN", "starting_structure": "a calculated one from the Alexandria database"}, "ground_state": {"method": "r²SCAN", "program": "our DFT code", "energy_above_hull_meV_per_atom": 75, "magnetic_order": "none"}, "notes_on_the_results": {"notes": ["By Löwdin's projections, Al's p orbital along the axis of Vzz holds 0.78 electrons, and the two across it 0.87 each on average. These counts move charge from anions to cations, so they compare only between sites with like neighbours, and to about 0.03 electron. In our tests an imbalance of under 0.2 electron followed the gradient poorly.", "At Y and Pd, a coarser mesh of k-points may change the gradient by up to a quarter, or by 0.04 × 10²¹ V/m² where it is small.", "The remaining notes are on the crystal's structure and ground state.", "Another structure of this formula, one from Alexandria in space group P4/mmm too but with its atoms arranged differently, lies 30 meV per atom below the crystal."]}, "run_times": {"this_property": ["Our DFT code, r²SCAN single point with electric field gradients (4 atoms, 10,752 k-points): 18 s on 16 vCPUs (Intel Xeon).", "Our DFT code, r²SCAN single point with electric field gradients (4 atoms, 4,096 k-points): 29 s on 4 vCPUs (Intel Xeon).", "Our DFT code, r²SCAN single point (4 atoms, 2,304 k-points): 26 s on 4 vCPUs (Intel Xeon).", "Together these used 8.5 vCPU-minutes."]}}